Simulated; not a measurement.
{"formula": "TiCl3", "space_group": "P-1", "property": "effective masses", "method": {"name": "r²SCAN+U+rVV10 without spin–orbit coupling or phonons, as the bare bands' conductivity masses, averaged over each edge's carriers at 300 K", "program": "The DFT code and BoltzTraP2 26.3.1"}, "notes": ["A carrier's mass is the harmonic mean over directions.", "The distance to the next band is the least at one k-point, among the states within 0.1 eV of the edge.", "The moments are held in their order, which a real crystal may have lost at 300 K. Another order, even of nearly the same energy, can halve or double a heavy mass.", "Values are capped at 50 mₑ. A heavier mass is only rough, and the interpolation's noise can make it far too light.", "These masses can depend strongly on the U, and with the same U two codes differed by a quarter in one of our tests. Real carriers in such a crystal may hop as small polarons, which are left out.", "The remaining notes are on the crystal's structure and ground state.", "In our tests on five chlorides and bromides, the gap in r²SCAN with a U was up to 1.5 eV too narrow.", "r²SCAN+U+rVV10 can choose the wrong magnetic order, or give one to a crystal that really has none.", "A U can give moments to a compound with one d electron that really has none, as it does the metal SrVO₃, and VO₂, whose ions really pair.", "With a U, an order of the d orbitals can distort a crystal far more than it really does."], "caution": "Some of these results are doubtful; see the notes after them.", "values": {"electron_mass_mₑ": 14, "electron_masses_by_direction_mₑ": {"at 4° from [101]": 7.0, "at 5° from [10−1]": 18, "at 4° from the normal to the ac plane": "over 50"}, "electron_mass_within_layers_mₑ": 14, "electron_density_of_states_mass_mₑ": 11, "effective_density_of_conduction_states_at_300_K_per_cm3": 8.8e+20, "distance_to_the_next_conduction_band_of_its_spin_eV": 0.01, "hole_mass_mₑ": 10, "hole_masses_by_direction_mₑ": {"at 19° from [10−1]": 6.2, "at 19° from b": 10, "at 18° from [101]": 28}, "hole_mass_within_layers_mₑ": 9.9, "hole_density_of_states_mass_mₑ": 8.4, "effective_density_of_valence_states_at_300_K_per_cm3": 6.1e+20, "distance_to_the_next_valence_band_of_its_spin_eV": 0.01}, "structure": {"cell": {"a": 6.107, "b": 6.223, "c": 6.787, "alpha": 63.44, "beta": 63.83, "gamma": 60.64}, "sites": [["Ti", "2i", 0.1608, 0.178, 0.0005], ["Cl", "2i", 0.0631, 0.7744, 0.2369], ["Cl", "2i", 0.23, 0.5798, 0.7581], ["Cl", "2i", 0.4172, 0.0686, 0.2365]], "relaxed_in": "r²SCAN+U+rVV10 (U = 1.4 eV on Ti)", "starting_structure": "a measured one from the Crystallography Open Database"}, "ground_state": {"method": "r²SCAN+U+rVV10", "program": "dft", "energy_above_hull_meV_per_atom": 0, "magnetic_order": "antiferromagnetic"}, "notes_on_the_results": {"notes": ["Electrons: 7.05 mₑ at 4° from [101], 17.9 at 5° from [10−1] and 84 at 4° from the normal to the ac plane, with a harmonic mean of 14.3. Within the layers the mass runs from 8.26 mₑ at 6° from a to 55 at 18° from the normal to the ac plane, with a harmonic mean of 14.4, or 14.2 with the heavier counted as 50. Their density-of-states mass, with all bands and valleys, is 10.7 mₑ. At the edge's own wavevector, the next band of its spin lies 0.06 eV higher. Among the states within 0.1 eV of the edge, that vertical distance falls to about 0.01 eV.", "The magnetic cell is twice as large as the crystal's primitive cell. That folds the bands, so the next band can be the same one, brought from another wavevector.", "The remaining notes are on the crystal's structure and ground state.", "The crystal's relaxation began in space group R-3 with 8 atoms in the primitive cell, and didn't keep that symmetry."], "on_the_method": {"known_error": "We have no test on magnets or on bands as narrow as its electrons' and holes', whose masses depend strongly on the functional and the U, and whose real carriers often hop as small polarons."}}, "run_times": {"this_property": ["r²SCAN+U+rVV10 single point with band energies, 4 runs (16 atoms, 108 k-points, spin-polarised): from 25 s (bands at 74 k-points) to 64 s (bands at 320 k-points) on 16 vCPUs, summing to 3.1 min.", "BoltzTraP2, band interpolation and Boltzmann transport (16 atoms, 12 bands, 288 irreducible k-points): 4 s on 4 vCPUs (AMD EPYC).", "Together these used 50 vCPU-minutes."]}}